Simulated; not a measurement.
{"material": "amorphous SiO₂/largely crystalline HfO₂ with an oxide layer of 75% Zr and 25% Ca", "family": "dipole layers between amorphous silica and largely crystalline hafnia", "design": {"dopant": "Zr", "codopant": "Ca", "share": 25}, "added_cations_1e14_per_cm2": {"Ca": 1.81, "Zr": 5.44}, "method": "Learned potentials made this structure. NEP89 quenched the two films, and PET-MAD relaxed them, and then, with every mass set to 25 u, melted the middle of the stack at 5000 K, held it at 3200 K for 4.5 ps, cooled it to 1400 K in 9 ps and then to 100 K, and relaxed it. r²SCAN at 500 eV (PAW, Γ point, dipole correction) then relaxed it for up to 12 steps, towards 0.12 eV/Å. Atoms tagged 0 stayed where the potentials put them, and those tagged 2 moved as one body. The undoped stacks' and crystalline oxides' values were calculated beforehand in the DFT code, with the same PAW files. A threshold shift is the vacuum step of a blank, which is the same stack with a layer of HfO₂, less this stack's.", "check_against_measurements": "This method missed its check: for six elements, differences between mean shifts were 0.32 V off, where 0.25 was allowed and predicting no change gives 0.44. That supports a large change's direction, and not its size. The other quantities are unchecked. No measured shift was compared for Ca. No measured shift was compared for Zr.", "limits": "There is no silicon channel, gate metal or fixed charge, and the layer was put at the interface by hand. The potentials have no explicit long-range electrostatics. PET-MAD's energies favour large dipoles more than r²SCAN's do, so it probably exaggerates differences between layers. The slab's free faces can set its gap. The melt's height is fixed by an assumed volume for each oxide, which the added thickness mostly repeats.", "note": "This is one small glass. Its step scatters from glass to glass by 0.6 to 1.2 V, depending on the layer, so only the mean of many is a prediction. A state's shares are as the DFT code divides it among the atoms, and another division would give other shares.", "zero_of_the_shifts": "The blank only adds HfO₂ to HfO₂, which should shift nothing, yet its vacuum step lies 0.26 ± 0.05 V from that of the stack with no layer, for an unknown cause. So the zero of these shifts is unsure by about that much, and those from the blank were mostly more negative than the measured ones.", "threshold_shift_of_all_cells_V": {"mean": -0.308, "standard_error": 0.065, "cells": 126, "mean_from_the_stack_with_no_layer": -0.053}, "r2SCAN": {"vacuum_step_hafnia_less_silica_eV": -1.763, "slab_gap_eV": 4.088, "highest_filled_state_shares": {"O": 0.95, "Si": 0.01, "Hf": 0.01, "Ca": 0.01, "Zr": 0.01}, "lowest_empty_state_shares": {"O": 0.4, "Si": 0.0, "Hf": 0.59, "Ca": 0.0, "Zr": 0.01}, "threshold_shift_V": 0.171, "largest_force_left_eV_per_angstrom": 0.105, "dopants": {"Ca": {"effective_coordination_number": 5.31, "oxygen_bond_angstrom": 2.386, "share_of_its_oxygens_on_Si": 0.64, "share_of_its_oxygens_on_Hf": 0.45}, "Zr": {"effective_coordination_number": 5.06, "oxygen_bond_angstrom": 2.067, "share_of_its_oxygens_on_Si": 0.36, "share_of_its_oxygens_on_Hf": 0.61}}, "Si_O_Si_bridges": 42, "oxygens_on_one_Si": 12, "O_O_bonds": 0}, "structure_from_the_learned_potentials": {"cell_angstrom": [10.5, 10.5, 29.0], "elements": "O O O Si O Si O Si O O O Si Si O Si O Si O O Si O O O Si Si O O O Si Si O Si O Si O Si O Si O Si O O Si O Si O O O O Si O O O O O O O O O O Si O Si O Si O O O O O Si O O O O O Hf O Hf Hf Hf Hf O O O O Hf O O Hf O O Hf O O Hf O O Hf O O O Hf O O O O Hf O Hf Hf O O O Hf O Hf O Hf O Hf O O Hf O O O O O O O O O O Hf Hf O Hf O Hf O O Hf O O Ca O O O Zr Zr Zr O O O O Zr O O O Zr O Zr O Ca O", "tags": "0001011001011100000101101101110001101010100110110100101011000011010100011111211122112121222222122211211121212212221112121112222121121121221221121111111111111111111111", "positions_angstrom": [[5.747, 2.725, 7.703], [1.735, 3.892, 5.735], [0.318, 4.396, 7.881], [6.122, 3.222, 9.208], [6.294, 5.914, 7.563], [6.539, 1.082, 13.85], [1.754, 3.81, 10.021], [0.259, 4.372, 6.254], [9.318, 0.576, 5.473], [8.679, 6.158, 12.572], [5.131, 6.697, 5.468], [0.346, 10.044, 13.73], [0.742, 4.912, 9.4], [9.904, 3.937, 13.04], [8.843, 1.992, 6.133], [10.344, 5.91, 5.85], [7.461, 5.685, 8.665], [9.013, 8.357, 6.113], [1.593, 8.544, 7.837], [6.902, 8.086, 10.622], [6.5, 4.325, 5.512], [5.644, 8.847, 9.907], [9.892, 10.089, 12.354], [5.953, 2.95, 6.114], [1.546, 8.012, 9.367], [7.91, 7.724, 14.557], [3.918, 0.04, 8.7], [10.098, 5.023, 10.608], [10.05, 5.348, 12.246], [4.252, 8.939, 9.076], [9.634, 3.344, 5.643], [9.035, 6.769, 6.315], [1.346, 0.962, 8.505], [1.358, 7.263, 13.909], [4.305, 1.962, 11.598], [6.416, 5.857, 5.934], [0.367, 8.724, 10.234], [2.049, 9.017, 6.354], [6.587, 2.008, 10.227], [10.226, 0.905, 8.536], [7.166, 6.636, 9.933], [4.352, 7.884, 7.806], [3.193, 3.701, 6.463], [1.374, 6.408, 9.306], [7.394, 6.859, 13.3], [0.735, 9.336, 5.497], [2.996, 8.419, 9.988], [6.418, 5.67, 13.858], [9.304, 1.963, 7.702], [5.88, 1.716, 11.655], [8.743, 6.346, 7.888], [9.842, 10.011, 7.809], [8.751, 5.429, 16.153], [4.4, 3.028, 5.55], [6.633, 7.778, 12.192], [3.531, 5.275, 6.944], [4.9, 4.002, 9.867], [0.854, 6.253, 12.703], [7.236, 1.981, 5.798], [2.794, 10.474, 6.462], [9.833, 9.723, 6.209], [7.792, 6.409, 5.36], [9.678, 9.666, 10.805], [8.243, 9.02, 10.495], [3.943, 6.858, 6.57], [9.819, 0.708, 10.109], [7.516, 4.09, 8.982], [1.387, 8.829, 13.41], [2.828, 7.73, 5.756], [3.059, 2.506, 7.585], [2.815, 0.906, 7.814], [3.667, 3.638, 14.759], [2.406, 2.248, 16.422], [1.408, 4.676, 15.934], [2.212, 5.739, 18.92], [7.1, 0.122, 19.218], [0.435, 5.614, 23.21], [4.14, 3.656, 17.901], [9.202, 3.975, 17.399], [0.6, 1.713, 19.455], [2.186, 8.278, 22.105], [7.434, 5.614, 23.21], [0.31, 7.141, 15.116], [4.754, 1.078, 17.835], [7.436, 6.867, 21.626], [2.454, 9.606, 16.206], [9.184, 8.278, 22.108], [5.648, 2.723, 20.036], [7.433, 4.143, 21.822], [5.682, 3.027, 22.112], [0.434, 9.393, 21.822], [9.183, 4.466, 23.637], [7.436, 0.362, 23.216], [7.432, 1.616, 21.634], [7.431, 4.312, 18.514], [0.435, 0.361, 23.216], [5.689, 9.715, 23.638], [2.185, 4.464, 23.64], [2.146, 4.14, 17.626], [2.256, 2.934, 19.913], [7.437, 9.395, 21.819], [5.588, 8.244, 19.851], [7.722, 6.216, 19.555], [10.02, 9.703, 15.084], [5.68, 1.659, 23.589], [9.959, 2.714, 15.725], [2.183, 6.907, 23.578], [0.432, 6.88, 19.473], [5.684, 6.91, 23.58], [3.933, 5.614, 23.208], [5.72, 4.878, 17.428], [3.931, 4.141, 21.82], [9.182, 9.713, 23.64], [9.186, 1.657, 23.589], [1.442, 3.007, 14.742], [9.119, 7.743, 20.04], [6.646, 9.076, 18.091], [2.182, 1.654, 23.591], [1.734, 9.468, 18.02], [5.682, 4.469, 23.634], [3.92, 1.836, 19.432], [7.412, 7.151, 17.864], [8.242, 2.074, 17.533], [2.182, 3.024, 22.115], [0.434, 6.866, 21.625], [3.935, 6.867, 21.625], [2.187, 9.712, 23.636], [0.33, 7.999, 17.827], [9.187, 6.908, 23.582], [2.069, 8.153, 20.007], [4.727, 6.19, 16.25], [0.434, 1.614, 21.633], [6.086, 3.497, 16.032], [8.318, 9.462, 16.975], [9.182, 3.026, 22.114], [3.923, 6.996, 19.538], [3.932, 1.615, 21.633], [5.687, 8.278, 22.106], [9.583, 5.44, 18.972], [3.937, 0.362, 23.216], [3.939, 9.394, 21.822], [9.252, 2.528, 20.035], [7.417, 1.986, 19.398], [0.434, 4.141, 21.823], [6.35, 0.3, 12.393], [0.27, 2.234, 11.819], [5.46, 5.724, 19.29], [5.544, 9.075, 16.464], [6.518, 2.572, 12.99], [9.148, 7.637, 16.091], [3.884, 8.228, 16.024], [9.224, 0.753, 16.249], [2.943, 6.99, 14.388], [1.991, 3.229, 12.78], [7.894, 1.098, 14.692], [0.159, 0.419, 17.945], [4.481, 2.154, 16.118], [0.864, 1.077, 13.851], [2.342, 0.44, 19.347], [0.457, 3.274, 18.195], [4.389, 5.361, 14.197], [3.435, 8.087, 17.938], [3.371, 3.733, 11.288], [3.98, 5.28, 12.304], [7.988, 3.848, 14.388], [5.229, 0.906, 14.759]]}, "structure_after_r2SCAN": {"cell_angstrom": [10.5, 10.5, 29.0], "elements": "O O O Si O Si O Si O O O Si Si O Si O Si O O Si O O O Si Si O O O Si Si O Si O Si O Si O Si O Si O O Si O Si O O O O Si O O O O O O O O O O Si O Si O Si O O O O O Si O O O O O Hf O Hf Hf Hf Hf O O O O Hf O O Hf O O Hf O O Hf O O Hf O O O Hf O O O O Hf O Hf Hf O O O Hf O Hf O Hf O Hf O O Hf O O O O O O O O O O Hf Hf O Hf O Hf O O Hf O O Ca O O O Zr Zr Zr O O O O Zr O O O Zr O Zr O Ca O", "tags": "0001011001011100000101101101110001101010100110110100101011000011010100011111211122112121222222122211211121212212221112121112222121121121221221121111111111111111111111", "positions_angstrom": [[5.747, 2.725, 7.703], [1.735, 3.892, 5.735], [0.318, 4.396, 7.881], [6.143, 3.209, 9.188], [6.294, 5.914, 7.563], [6.575, 1.004, 13.667], [1.704, 3.777, 9.999], [0.259, 4.372, 6.254], [9.318, 0.576, 5.473], [8.718, 6.247, 12.433], [5.131, 6.697, 5.468], [0.375, 9.962, 13.592], [0.754, 4.923, 9.362], [9.872, 3.948, 12.843], [8.843, 1.992, 6.133], [10.344, 5.91, 5.85], [7.461, 5.685, 8.665], [9.013, 8.357, 6.113], [1.593, 8.544, 7.837], [6.878, 8.093, 10.571], [6.5, 4.325, 5.512], [5.634, 8.864, 9.871], [9.837, 9.974, 12.298], [5.953, 2.95, 6.114], [1.56, 7.99, 9.355], [7.894, 7.728, 14.446], [3.918, 0.04, 8.7], [10.044, 5.091, 10.462], [10.04, 5.372, 12.094], [4.237, 8.942, 9.065], [9.634, 3.344, 5.643], [9.035, 6.769, 6.315], [1.346, 0.962, 8.505], [1.389, 7.204, 13.714], [4.258, 1.846, 11.432], [6.416, 5.857, 5.934], [0.34, 8.662, 10.188], [2.049, 9.017, 6.354], [6.592, 1.938, 10.118], [10.226, 0.905, 8.536], [7.134, 6.628, 9.923], [4.352, 7.884, 7.806], [3.193, 3.701, 6.463], [1.458, 6.383, 9.27], [7.409, 6.861, 13.187], [0.735, 9.336, 5.497], [2.99, 8.43, 9.99], [6.459, 5.629, 13.675], [9.304, 1.963, 7.702], [5.835, 1.623, 11.51], [8.743, 6.346, 7.888], [9.842, 10.011, 7.809], [8.75, 5.389, 15.912], [4.4, 3.028, 5.55], [6.6, 7.804, 12.138], [3.531, 5.275, 6.944], [4.935, 3.992, 9.86], [0.898, 6.208, 12.497], [7.236, 1.981, 5.798], [2.794, 10.474, 6.462], [9.833, 9.723, 6.209], [7.792, 6.409, 5.36], [9.654, 9.61, 10.741], [8.215, 9.011, 10.392], [3.943, 6.858, 6.57], [9.818, 0.67, 10.096], [7.516, 4.09, 8.982], [1.423, 8.773, 13.225], [2.828, 7.73, 5.756], [3.059, 2.506, 7.585], [2.815, 0.906, 7.814], [3.723, 3.567, 14.555], [2.473, 2.201, 16.266], [1.492, 4.642, 15.747], [2.275, 5.756, 18.664], [7.181, 0.094, 18.975], [0.48, 5.612, 22.91], [4.224, 3.626, 17.648], [9.246, 3.951, 17.145], [0.641, 1.707, 19.17], [2.23, 8.277, 21.806], [7.478, 5.613, 22.91], [0.317, 7.052, 14.892], [4.866, 1.027, 17.6], [7.48, 6.865, 21.327], [2.503, 9.619, 15.922], [9.229, 8.276, 21.809], [5.693, 2.716, 19.754], [7.477, 4.141, 21.523], [5.726, 3.025, 21.812], [0.478, 9.392, 21.523], [9.227, 4.465, 23.338], [7.48, 0.361, 22.916], [7.477, 1.614, 21.335], [7.478, 4.306, 18.271], [0.479, 0.36, 22.917], [5.733, 9.714, 23.338], [2.229, 4.463, 23.34], [2.224, 4.123, 17.446], [2.312, 2.94, 19.605], [7.481, 9.394, 21.519], [5.624, 8.258, 19.564], [7.779, 6.216, 19.275], [10.086, 9.601, 14.96], [5.724, 1.657, 23.289], [10.003, 2.694, 15.497], [2.227, 6.905, 23.278], [0.48, 6.884, 19.187], [5.728, 6.908, 23.28], [3.977, 5.613, 22.908], [5.798, 4.876, 17.172], [3.975, 4.14, 21.52], [9.227, 9.712, 23.341], [9.23, 1.655, 23.289], [1.469, 2.936, 14.617], [9.17, 7.745, 19.745], [6.666, 9.088, 17.814], [2.226, 1.653, 23.291], [1.788, 9.472, 17.735], [5.726, 4.467, 23.334], [3.977, 1.82, 19.154], [7.452, 7.158, 17.599], [8.265, 2.059, 17.255], [2.226, 3.022, 21.815], [0.478, 6.864, 21.325], [3.979, 6.865, 21.325], [2.231, 9.711, 23.336], [0.378, 8.003, 17.547], [9.231, 6.906, 23.282], [2.107, 8.169, 19.711], [4.746, 6.181, 16.035], [0.478, 1.613, 21.333], [6.144, 3.491, 15.775], [8.354, 9.465, 16.762], [9.227, 3.025, 21.814], [3.97, 7.01, 19.242], [3.976, 1.614, 21.333], [5.731, 8.277, 21.806], [9.646, 5.45, 18.666], [3.981, 0.36, 22.916], [3.983, 9.393, 21.522], [9.293, 2.53, 19.734], [7.45, 1.96, 19.122], [0.479, 4.14, 21.523], [6.343, 0.217, 12.228], [0.265, 2.215, 11.721], [5.504, 5.737, 19.013], [5.604, 9.043, 16.162], [6.474, 2.497, 12.824], [9.199, 7.617, 15.912], [3.925, 8.24, 15.73], [9.267, 0.714, 16.025], [2.962, 6.932, 14.194], [1.994, 3.155, 12.672], [7.965, 1.045, 14.446], [0.194, 0.406, 17.684], [4.556, 2.133, 15.902], [0.861, 1.002, 13.71], [2.39, 0.445, 19.055], [0.504, 3.266, 17.936], [4.426, 5.309, 14.033], [3.486, 8.118, 17.656], [3.369, 3.665, 11.189], [3.961, 5.238, 12.168], [7.981, 3.801, 14.162], [5.285, 0.832, 14.6]]}, "run_times": ["melt and quench of 2 cells with the learned potential PET-MAD, 64 runs (166 atoms): 1,982 to 6,646 s each on 4 vCPUs (AMD EPYC, Intel Xeon).", "r²SCAN relaxation, 126 runs (166 atoms): 110 to 870 s each on 16 vCPUs (AMD EPYC, Intel Xeon).", "HSE06 single point, 4 runs (166 atoms): 451 to 991 s each on 16 vCPUs (AMD EPYC, Intel Xeon)."]}